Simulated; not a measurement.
{"formula": "NdAg2Ge2", "space_group": "I4/mmm", "property": "shifts of the vibrations at Γ with pressure", "method": {"name": "harmonic modes at Γ, from force constants by perturbation theory in r²SCAN, in cells with 2% less and more volume, with the shape and atoms relaxed", "program": "Our DFT code, with our own scripts for the modes and their slopes", "known_error": "In our only test on a metal, Sb, the slope was nearly twice the measured one, while in 14 insulators without moments, half of 62 measured slopes, all under 10 cm⁻¹ per GPa, were met within 0.4."}, "notes": ["A Grüneisen parameter is −d ln ν/d ln V, and a slope is that times the frequency over the bulk modulus, both at zero pressure and 0 K.", "In our tests, two codes' Grüneisen parameters differed by up to 0.15 for lines above 170 cm⁻¹, and mostly by up to 0.4 for those from 90 to 150, and none under 90 was compared. For a line near 90 cm⁻¹ that pressure softens fast, they were −5.9 and −4.4.", "In our tests on 20 non-magnetic metals in r²SCAN, 1.5 times the k-points along each axis changed the highest line's Grüneisen parameter by 3% or less in 18, and by 10 and 14% in the other two.", "The k-points can move a metal's low modes far: in our tests a denser mesh raised one by half in one metal, and made a large imaginary one real in another.", "Our tests of these vibrations against measurement had no crystal with a partly filled 4f shell in the core.", "The remaining notes are on the crystal's structure and ground state.", "Nd is calculated as trivalent, with its 4f electrons held in the core, so their moment and levels are left out. Its PAW file is pslibrary's, regenerated with an added f projector that was set by agreement with VASP."], "caution": "Some of these results are doubtful; see the notes after them.", "structure": {"cell": {"a": 4.285, "c": 11.049}, "sites": [["Nd", "2a", 0, 0, 0], ["Ag", "4d", 0, 0.5, 0.25], ["Ge", "4e", 0, 0, 0.39]], "relaxed_in": "r²SCAN", "starting_structure": "a calculated one from the Materials Project"}, "values": {"highest_mode_slope_cm-1_per_GPa": 5.1, "highest_mode_gruneisen_parameter": 1.73, "least_gruneisen_parameter_of_modes_from_50_cm-1": 1.73, "modes": [{"frequency_cm-1": 68, "symmetry": "Eg", "allowed_in": "Raman", "gruneisen_parameter": 2.9, "slope_cm-1_per_GPa": 2.1, "kinetic_energy_and_motion": "Ag 58%, Ge 42%"}, {"frequency_cm-1": 90, "symmetry": "B1g", "allowed_in": "Raman", "gruneisen_parameter": 2.7, "slope_cm-1_per_GPa": 2.6, "kinetic_energy_and_motion": "Ag 100%"}, {"frequency_cm-1": 92, "symmetry": "A2u", "allowed_in": "infrared", "gruneisen_parameter": 2.6, "slope_cm-1_per_GPa": 2.6, "kinetic_energy_and_motion": "Nd 69%, Ge 23%"}, {"frequency_cm-1": 97, "symmetry": "Eu", "allowed_in": "infrared", "gruneisen_parameter": 2.6, "slope_cm-1_per_GPa": 2.7, "kinetic_energy_and_motion": "Nd 65%, Ag 35%"}, {"frequency_cm-1": 151, "symmetry": "A2u", "allowed_in": "infrared", "gruneisen_parameter": 2.3, "slope_cm-1_per_GPa": 3.8, "kinetic_energy_and_motion": "Ag 49%, Ge 48%"}, {"frequency_cm-1": 157, "symmetry": "Eu", "allowed_in": "infrared", "gruneisen_parameter": 2.2, "slope_cm-1_per_GPa": 3.8, "kinetic_energy_and_motion": "Ge 71%, Ag 23%"}, {"frequency_cm-1": 179, "symmetry": "Eg", "allowed_in": "Raman", "gruneisen_parameter": 1.96, "slope_cm-1_per_GPa": 3.9, "kinetic_energy_and_motion": "Ge 58%, Ag 42%"}, {"frequency_cm-1": 266, "symmetry": "A1g", "allowed_in": "Raman", "gruneisen_parameter": 1.73, "slope_cm-1_per_GPa": 5.1, "kinetic_energy_and_motion": "Ge 100%; stretches Ge–Ge"}], "bulk_modulus_GPa": 91, "percent_change_of_axes_for_1_percent_of_volume": {"a": 0.35, "c": 0.3}}, "ground_state": {"method": "r²SCAN", "program": "our DFT code", "energy_above_hull_meV_per_atom": 0, "magnetic_order_without_4f_moments": "none"}, "notes_on_the_results": {"notes": ["If it's really a metal, free electrons largely hide the infrared lines.", "A separate calculation of its harmonic spectrum, by frozen waves, found no imaginary mode at its own wavevectors."]}, "run_times": {"this_property": ["Our DFT code, r²SCAN relaxation in a fixed cell, 5 runs (5 atoms, 864 k-points): from 21 s (1 step) to 69 s (3 steps) on 4 vCPUs (Intel Xeon), summing to 2.9 min.", "Our DFT code, r²SCAN DFPT Γ-point phonons with their ground state, 3 runs (5 atoms, 864 k-points): 2.1 to 2.4 min each on 16 vCPUs (Intel Xeon), summing to 6.6 min.", "Together these used 1.9 vCPU-hours."]}}